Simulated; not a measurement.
{"formula": "Ba2NiP2", "space_group": "C2/m", "property": "optical response and colour of a metal", "method": {"name": "r²SCAN+rVV10", "program": "dft", "known_error": "In our tests on 21 metals, its reflectance near 633 nm missed the measured one by 4 percentage points in the median, but by 19 to 28 in copper, TiN and AuAl₂, and in an earlier test by 38 in VN."}, "notes": ["The spectrum is that of independent particles, without local fields or spin–orbit coupling. The free electrons' damping isn't calculated, but taken as 0.1 eV. The transitions between bands are smeared by 0.1 eV, and their lifetimes, which would smooth peaks and dips, are left out.", "A reflectance is a flat surface's at normal incidence, and the colour is that of its mirror reflection in daylight. They and ε are means over polarisations. The film is free-standing and has that mean ε, and the sunlight is AM1.5G. The sphere is far smaller than the wavelength, and a value for a range is a mean over photon energy.", "The lowest plasmon is taken as the first energy at which ε₁ rises through zero with an ε₂ under 2, or under 5 if that zero is sharp. The strongest peak of energy loss can lie far higher. Over 8 eV ε₁ often grazes zero, so the plasmon can be many eV wide, and another zero could have counted. Its energy hasn't been tested against measurement."], "values": {"unscreened_plasma_energy_of_free_electrons_eV": 1.91, "least_unscreened_plasma_energy_over_polarisations_eV": 0.92, "polarisation_of_plasmon_and_onset": "in the direction in which the crystal conducts best", "lowest_plasmon_eV": 11.41, "interband_onset_eV": null, "reflectance_percent": {"450 nm": 31, "550 nm": 36, "633 nm": 35, "650 nm": 36}, "permittivity_at_633_nm": {"ε1": 5.0, "ε2": 8.5}, "interband_ε2": {"0.5 eV": 19, "0.75 eV": 11, "1 eV": 7.3, "1.25 eV": 12, "1.5 eV": 13, "2 eV": 8.3, "3 eV": 8.4, "5 eV": 6.9}, "colour_CIELAB": {"L*": 65, "a*": -1, "b*": 4, "C*": 4}, "sunlight_absorbed_by_an_opaque_piece_percent": 62, "daylight_through_a_10_nm_film_percent": 44, "width_of_hyperbolic_range_eV": 0.12, "absorption_of_a_small_sphere_in_water_um2_per_um3": {"400 to 700 nm": 16, "700 to 1350 nm": 7.1}, "mean_interband_ε2_from_800_to_2500_nm": 12}, "structure": {"cell": {"a": 11.734, "b": 4.023, "c": 10.999, "beta": 106.26}, "sites": [["Ba", "4i", 0.0897, 0, 0.4033], ["Ba", "4i", 0.3008, 0, 0.8636], ["Ni", "4i", 0.4325, 0, 0.1733], ["P", "4i", 0.0337, 0, 0.9091], ["P", "4i", 0.3595, 0, 0.3403]], "relaxed_in": "r²SCAN+rVV10", "starting_structure": "a guess, made by putting other elements into a known structure and scaling its cell"}, "ground_state": {"method": "r²SCAN+rVV10", "program": "dft", "energy_above_hull_meV_per_atom": 119, "magnetic_order": "none"}, "notes_on_the_results": {"notes": ["The free electrons' plasma energy is 1.91 eV (3.0 along b, 1.1 at 32° from a and 0.9 at 48° from c). The plasmon is given for light polarised in the direction in which the crystal conducts best. That polarisation's ε₁ first rises through zero at 1.07 eV, but with an ε₂ of 9.4 that is too damped to count as a plasmon. The lowest zero that is sharp, or has little loss, is the plasmon at 11.41 eV.", "Up to 8 eV, the mean ε₂ of the transitions between bands has a local peak of 14 at 1.4 eV. For light polarised in the direction in which the crystal conducts best, the ε₂ of the transitions between bands is already over 1 at 0.3 eV, the lowest energy that is looked at, so no onset is given. A clear window, in which it stays under 1 just above the plasmon, is looked for only where the plasmon lies under 5 eV.", "At 633 nm, depending on the polarisation, the reflectance runs from 31 to 41%, a contrast of 10 points.", "The absorption of a small sphere of it in water has no strong, clear peak between 0.5 and 5 eV, but rises to 47 μm² per μm³ by 5 eV. The sphere's plasmon needs ε₁ near −3.5 and a small ε₂.", "From 0.71 eV to 0.83 eV the crystal is hyperbolic: ε₁ is negative for one polarisation and positive for another, and in both larger in size than ε₂. The loss matters least at 0.76 eV, where ε is −17 + 15i along b and 12 + 8.5i at 52° from c. Its lower end is set by the negative ε₁, and just beyond it ε is −22 + 22i along b. Its upper end is set by the negative ε₁, and just beyond it ε is −11 + 11i along b."]}, "run_times": {"this_property": ["r²SCAN+rVV10 single point with independent-particle optics (10 atoms, 240 k-points, 100 empty bands): 6.2 min on 16 vCPUs (AMD EPYC)."]}}